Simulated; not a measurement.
{"material": "NbPd₃ on Ge(001)", "family": "metallic compounds on silicon and germanium", "design": {"semiconductor": "Ge", "face": "(001)", "contact": "NbPd3"}, "name": "NbPd₃ on Ge(001)", "semiconductor": "Ge", "semiconductor_face": "(001)", "contact": "NbPd3", "contact_structure": "relaxed from COD 1538101", "contact_space_group": "I4/mmm", "spin": "none, so any magnetic order is left out", "terminating_element": null, "segregated_element": null, "method": "Periodic cells of alternating semiconductor and contact, each with two interfaces and its own orientation of the contact, which takes the strain. The learned potential PET-MAD chose each cell's endings and arrangement. Our DFT code then relaxed all but the semiconductor's middle in r²SCAN (PAW, 480 eV). A barrier joins r²SCAN's Fermi level to the bulk's HSE06 band edges through the electrostatic potential in that middle, with spin–orbit coupling in the valence edge. It and the interface energy are means of the cell's two interfaces. The interface energy is against the bulk semiconductor and the strained contact, whose strain energy is the learned potential's, at the chemical potentials given, which are in the middle of any range that is left free, and against the pure element for any added atoms. That with no reservoir has each cell at the potentials that favour it least, of those that the two crystals allow. A relaxation has settled once its forces are under 0.12 eV/Å and the next step promises under 0.03 eV, or once they are under 0.35 eV/Å and two steps have gained under 0.03 eV.", "check_against_measurements": {"summary": "This method failed its comparison with measurements on such contacts. Against published barriers of 12 compound contacts on Si and Ge, half of them sputtered nitrides and most with one reading, it was 0.30 eV off (root mean square). The difference between two contacts was 0.36 eV off, which is worse than the 0.26 eV of predicting none, and had the right sign in only 7 of 18 pairs that differ by 0.2 eV or more. Three of the nitrides, including the worst miss, had an amorphous layer at the interface, which the calculation lacks, but it fails without them too. SiGe and interface energies are unchecked. So these values are this method's, and aren't known to be a real contact's.", "properties": {}}, "known_limit": "In the comparison with measurements, six of the seven contacts on Ge whose electron barriers were calculated under 0.35 eV measure 0.49 to 0.60 eV. So a low calculated electron barrier on Ge, or a high one for holes, is probably not a real contact's.", "notes": ["every interface is clean and at 0 K; the search lets the outer 3 to 4 Å of each crystal mix, which for a reactive metal can take up most or all of the contact, as that may be only 11 Å thick", "the search is short and can miss the lowest arrangement, and the barriers have no image lowering or band bending", "the k-mesh is shifted to leave out the zone's centre, so states at a band's very edge aren't sampled; a negative barrier means that the Fermi level lies in the band, and its size is rough", "VASP supplied the band edges' small steps from the k-mesh to the true extrema, and the spin–orbit shift"], "caution": "Some of these results are doubtful; see the notes after them.", "electron_barrier_eV": 0.61, "hole_barrier_eV": 0.05, "hse06_band_gap_eV": 0.65, "interface_energy_J_per_m2": 0.24, "interface_energy_with_no_reservoir_J_per_m2": 0.62, "values_are": "means over the cells", "cells_without_a_result": 0, "barrier_standard_error_eV": 0.09, "barrier_standard_error_is": "from these cells' scatter", "chemical_potentials_against_the_elements_eV": {"Ge": 0.0, "Nb": -0.89, "Pd": -0.3}, "cells": [{"contact_face": "(100)", "contact_strains_percent": [2.9, 0.0], "area_angstrom2": 64.4, "formula": "Ge66Nb10Pd40", "electron_barrier_eV": 0.65, "hole_barrier_eV": -0.0, "interface_energy_J_per_m2": 0.25, "rough_electron_barriers_at_the_semiconductors_upper_and_lower_faces_from_the_field_in_its_middle_eV": [0.8, 0.51], "k_mesh": [4, 4, 1], "largest_force_eV_per_angstrom": 0.066, "relaxation_settled": true, "thickest_mixed_layer_angstrom": 2.1, "contact_atoms": 50, "contact_atoms_over_3.6_angstrom_from_the_semiconductors": 22, "structure_from_the_learned_potential": {"lattice_angstrom": [[8.027, 0.0, 0.0], [0.0, 8.027, 0.0], [0.145, 3.668, 34.751]], "species": ["Nb", "Pd", "Nb", "Pd", "Pd", "Pd", "Pd", "Pd", "Ge", "Ge", "Ge", "Ge", "Pd", "Pd", "Pd", "Pd", "Pd", "Pd", "Ge", "Ge", "Ge", "Ge", "Ge", "Ge", "Ge", "Ge", "Ge", "Ge", "Ge", "Ge", "Ge", "Ge", "Ge", "Ge", "Ge", "Ge", "Ge", "Ge", "Ge", "Ge", "Ge", "Ge", "Ge", "Ge", "Ge", "Ge", "Ge", "Ge", "Ge", "Ge", "Ge", "Ge", "Ge", "Ge", "Ge", "Ge", "Ge", "Ge", "Ge", "Ge", "Ge", "Ge", "Ge", "Ge", "Ge", "Ge", "Ge", "Ge", "Ge", "Ge", "Ge", "Ge", "Ge", "Ge", "Ge", "Ge", "Pd", "Pd", "Pd", "Pd", "Ge", "Ge", "Ge", "Ge", "Pd", "Pd", "Nb", "Nb", "Pd", "Pd", "Pd", "Pd", "Pd", "Pd", "Nb", "Nb", "Pd", "Pd", "Pd", "Pd", "Pd", "Pd", "Nb", "Nb", "Pd", "Pd", "Pd", "Pd", "Pd", "Pd", "Nb", "Nb", "Pd", "Pd", "Pd", "Pd"], "cartesian_positions_angstrom": [[7.882, 0.312, -14.05], [3.831, 4.188, -14.052], [3.947, 0.148, -13.97], [5.791, 6.16, -13.99], [1.904, 2.149, -13.961], [1.895, 6.197, -13.948], [5.868, 2.141, -13.93], [7.898, 4.156, -13.808], [7.772, 6.3, -12.485], [5.72, 4.075, -12.338], [1.989, 4.087, -12.267], [2.035, 0.193, -12.182], [5.854, 0.101, -12.026], [3.897, 2.232, -11.78], [3.874, 5.966, -11.78], [8.06, 2.01, -11.714], [7.836, 4.609, -10.779], [0.232, 7.508, -10.434], [5.976, 1.988, -10.225], [5.747, 6.148, -10.08], [2.042, 2.008, -10.031], [2.19, 5.965, -9.934], [6.025, 4.021, -8.684], [6.052, 0.083, -8.586], [1.976, 3.983, -8.506], [2.069, 0.025, -8.505], [4.039, 3.995, -7.153], [0.028, 8.036, -7.119], [7.972, 4.022, -7.13], [4.077, 0.008, -7.087], [4.024, 5.999, -5.694], [4.024, 2.019, -5.676], [-0.008, 6.022, -5.688], [-0.008, 2.021, -5.683], [6.02, 2.007, -4.257], [6.02, 6.02, -4.257], [2.007, 2.007, -4.257], [2.007, 6.02, -4.257], [6.02, 4.013, -2.838], [6.02, 8.027, -2.838], [2.007, 4.013, -2.838], [2.007, 8.027, -2.838], [0.0, 0.0, -1.419], [0.0, 4.013, -1.419], [4.013, 0.0, -1.419], [4.013, 4.013, -1.419], [0.0, 2.007, 0.0], [0.0, 6.02, 0.0], [4.013, 2.007, 0.0], [4.013, 6.02, 0.0], [2.007, 6.02, 1.419], [2.007, 2.007, 1.419], [6.02, 6.02, 1.419], [6.02, 2.007, 1.419], [2.007, 8.027, 2.838], [2.007, 4.013, 2.838], [6.02, 8.027, 2.838], [6.02, 4.013, 2.838], [4.013, 4.013, 4.257], [4.013, 0.0, 4.257], [8.027, 4.013, 4.257], [8.027, 0.0, 4.257], [4.01, 6.053, 5.72], [4.012, 1.971, 5.734], [8.022, 5.997, 5.648], [8.024, 2.027, 5.652], [1.961, 6.097, 7.12], [6.055, 6.099, 7.12], [1.954, 1.91, 7.132], [6.066, 1.912, 7.134], [2.001, 4.002, 8.425], [6.01, 4.004, 8.425], [6.714, 8.005, 8.584], [1.306, 8.004, 8.583], [8.019, 4.412, 9.843], [4.005, 4.371, 9.881], [6.028, 0.038, 10.928], [1.987, 0.039, 10.928], [6.033, 3.429, 11.03], [1.978, 3.428, 11.03], [4.007, 6.444, 11.149], [8.019, 6.393, 11.243], [4.007, 1.68, 11.306], [8.02, 1.694, 11.384], [2.012, 5.781, 12.898], [6.005, 5.781, 12.899], [4.011, 3.834, 13.063], [-0.006, 3.852, 13.101], [4.01, 7.874, 13.141], [-0.002, 7.879, 13.18], [6.006, 1.832, 13.176], [2.01, 1.833, 13.177], [6.01, 3.878, 14.989], [2.006, 3.88, 14.988], [6.006, 7.831, 15.014], [2.012, 7.829, 15.012], [-0.003, 1.893, 15.046], [4.011, 1.875, 15.051], [-0.001, 5.817, 14.982], [4.01, 5.822, 14.967], [4.011, 7.838, 16.929], [-0.006, 7.86, 16.92], [4.005, 3.852, 16.933], [0.008, 3.842, 16.96], [6.026, 5.851, 16.925], [2.003, 5.857, 16.931], [6.025, 1.827, 16.939], [1.996, 1.826, 16.934], [2.009, 3.838, 18.851], [6.031, 3.842, 18.845], [1.988, 7.859, 18.828], [6.025, 7.845, 18.838], [4.002, 1.86, 18.82], [-0.002, 1.835, 18.889], [4.028, 5.813, 18.85], [0.002, 5.893, 18.862]]}, "structure_relaxed_in_r2scan": {"lattice_angstrom": [[8.027, 0.0, 0.0], [0.0, 8.027, 0.0], [0.162, 3.651, 34.726]], "species": ["Nb", "Pd", "Nb", "Pd", "Pd", "Pd", "Pd", "Pd", "Ge", "Ge", "Ge", "Ge", "Pd", "Pd", "Pd", "Pd", "Pd", "Pd", "Ge", "Ge", "Ge", "Ge", "Ge", "Ge", "Ge", "Ge", "Ge", "Ge", "Ge", "Ge", "Ge", "Ge", "Ge", "Ge", "Ge", "Ge", "Ge", "Ge", "Ge", "Ge", "Ge", "Ge", "Ge", "Ge", "Ge", "Ge", "Ge", "Ge", "Ge", "Ge", "Ge", "Ge", "Ge", "Ge", "Ge", "Ge", "Ge", "Ge", "Ge", "Ge", "Ge", "Ge", "Ge", "Ge", "Ge", "Ge", "Ge", "Ge", "Ge", "Ge", "Ge", "Ge", "Ge", "Ge", "Ge", "Ge", "Pd", "Pd", "Pd", "Pd", "Ge", "Ge", "Ge", "Ge", "Pd", "Pd", "Nb", "Nb", "Pd", "Pd", "Pd", "Pd", "Pd", "Pd", "Nb", "Nb", "Pd", "Pd", "Pd", "Pd", "Pd", "Pd", "Nb", "Nb", "Pd", "Pd", "Pd", "Pd", "Pd", "Pd", "Nb", "Nb", "Pd", "Pd", "Pd", "Pd"], "cartesian_positions_angstrom": [[7.851, 0.323, -14.073], [3.828, 4.189, -14.032], [3.931, 0.155, -13.968], [5.789, 6.195, -14.009], [1.889, 2.146, -13.972], [1.872, 6.221, -13.957], [5.852, 2.144, -13.931], [7.88, 4.164, -13.83], [7.76, 6.302, -12.51], [5.717, 4.111, -12.36], [1.969, 4.08, -12.27], [1.995, 0.194, -12.21], [5.865, 0.101, -12.01], [3.918, 2.22, -11.777], [3.865, 5.965, -11.743], [8.087, 1.99, -11.679], [7.818, 4.606, -10.809], [0.235, 7.491, -10.437], [5.972, 1.999, -10.229], [5.728, 6.064, -10.078], [2.074, 2.117, -10.018], [2.139, 5.91, -9.961], [6.009, 3.998, -8.651], [6.059, 0.061, -8.626], [2.002, 4.013, -8.433], [2.042, 0.063, -8.559], [4.047, 3.984, -7.099], [0.024, 8.038, -7.128], [7.971, 4.013, -7.116], [4.056, -0.009, -7.13], [4.029, 6.008, -5.694], [4.026, 1.991, -5.677], [-0.011, 6.024, -5.692], [-0.008, 2.013, -5.683], [6.02, 2.007, -4.257], [6.02, 6.02, -4.257], [2.007, 2.007, -4.257], [2.007, 6.02, -4.257], [6.02, 4.013, -2.838], [6.02, 8.027, -2.838], [2.007, 4.013, -2.838], [2.007, 8.027, -2.838], [0.0, 0.0, -1.419], [0.0, 4.013, -1.419], [4.013, 0.0, -1.419], [4.013, 4.013, -1.419], [0.0, 2.007, 0.0], [0.0, 6.02, 0.0], [4.013, 2.007, 0.0], [4.013, 6.02, 0.0], [2.007, 6.02, 1.419], [2.007, 2.007, 1.419], [6.02, 6.02, 1.419], [6.02, 2.007, 1.419], [2.007, 8.027, 2.838], [2.007, 4.013, 2.838], [6.02, 8.027, 2.838], [6.02, 4.013, 2.838], [4.013, 4.013, 4.257], [4.013, 0.0, 4.257], [8.027, 4.013, 4.257], [8.027, 0.0, 4.257], [4.012, 6.045, 5.718], [4.012, 1.979, 5.721], [8.024, 6.001, 5.655], [8.026, 2.025, 5.654], [1.965, 6.126, 7.123], [6.057, 6.124, 7.124], [1.963, 1.887, 7.124], [6.061, 1.887, 7.123], [1.987, 3.998, 8.403], [6.028, 3.995, 8.405], [6.717, 8.018, 8.606], [1.303, 8.018, 8.608], [8.022, 4.42, 9.884], [4.006, 4.432, 9.853], [6.024, 0.038, 10.967], [1.992, 0.034, 10.97], [5.999, 3.487, 11.047], [2.012, 3.48, 11.047], [4.008, 6.445, 11.2], [8.019, 6.415, 11.25], [4.009, 1.67, 11.327], [8.019, 1.671, 11.374], [2.006, 5.788, 12.92], [6.013, 5.789, 12.917], [4.009, 3.819, 13.13], [-0.005, 3.817, 13.135], [4.008, 7.877, 13.169], [-0.004, 7.876, 13.202], [6.011, 1.83, 13.18], [2.007, 1.828, 13.18], [6.007, 3.88, 14.974], [2.009, 3.882, 14.971], [6.009, 7.83, 15.007], [2.007, 7.832, 15.017], [-0.004, 1.896, 15.042], [4.009, 1.877, 15.047], [-0.001, 5.798, 14.961], [4.009, 5.813, 14.962], [4.017, 7.834, 16.922], [-0.005, 7.85, 16.897], [4.01, 3.854, 16.93], [0.014, 3.846, 16.96], [6.024, 5.847, 16.91], [2.002, 5.851, 16.92], [6.021, 1.812, 16.916], [1.998, 1.818, 16.912], [2.01, 3.837, 18.82], [6.03, 3.84, 18.81], [2.003, 7.86, 18.832], [6.011, 7.832, 18.844], [4.001, 1.86, 18.808], [0.004, 1.833, 18.841], [4.024, 5.802, 18.828], [0.001, 5.898, 18.827]]}}, {"contact_face": "(001)", "contact_strains_percent": [2.9, 2.9], "area_angstrom2": 64.4, "formula": "Ge60Nb12Pd46", "electron_barrier_eV": 0.35, "hole_barrier_eV": 0.31, "interface_energy_J_per_m2": 0.11, "rough_electron_barriers_at_the_semiconductors_upper_and_lower_faces_from_the_field_in_its_middle_eV": [0.28, 0.41], "depth_of_the_deepest_atom_whose_bonding_differs_from_the_bulks_angstrom": 4.3, "k_mesh": [4, 4, 1], "largest_force_eV_per_angstrom": 0.093, "relaxation_settled": true, "thickest_mixed_layer_angstrom": 0.6, "contact_atoms": 58, "contact_atoms_over_3.6_angstrom_from_the_semiconductors": 32, "structure_from_the_learned_potential": {"lattice_angstrom": [[8.027, 0.0, 0.0], [0.0, 8.027, 0.0], [2.12, -2.016, 35.087]], "species": ["Nb", "Nb", "Nb", "Nb", "Pd", "Pd", "Pd", "Pd", "Pd", "Pd", "Pd", "Pd", "Pd", "Pd", "Pd", "Pd", "Ge", "Ge", "Ge", "Ge", "Ge", "Ge", "Ge", "Ge", "Ge", "Ge", "Ge", "Ge", "Ge", "Ge", "Ge", "Ge", "Ge", "Ge", "Ge", "Ge", "Ge", "Ge", "Ge", "Ge", "Ge", "Ge", "Ge", "Ge", "Ge", "Ge", "Ge", "Ge", "Ge", "Ge", "Ge", "Ge", "Ge", "Ge", "Ge", "Ge", "Ge", "Ge", "Ge", "Ge", "Ge", "Ge", "Ge", "Ge", "Ge", "Ge", "Ge", "Ge", "Ge", "Ge", "Ge", "Ge", "Pd", "Pd", "Ge", "Ge", "Ge", "Ge", "Pd", "Pd", "Pd", "Pd", "Pd", "Pd", "Pd", "Pd", "Pd", "Pd", "Nb", "Nb", "Pd", "Nb", "Nb", "Pd", "Pd", "Pd", "Pd", "Pd", "Pd", "Pd", "Pd", "Pd", "Pd", "Pd", "Pd", "Pd", "Nb", "Nb", "Nb", "Nb", "Pd", "Pd", "Pd", "Pd", "Pd", "Pd", "Pd", "Pd"], "cartesian_positions_angstrom": [[8.03, 8.03, -13.549], [4.017, 4.017, -13.549], [8.031, 4.015, -13.549], [4.019, 8.029, -13.549], [2.014, 2.008, -13.495], [6.027, 6.021, -13.495], [6.028, 2.006, -13.495], [2.014, 6.02, -13.495], [2.015, 8.027, -11.628], [6.028, 4.013, -11.628], [2.014, 4.013, -11.626], [6.028, 8.027, -11.626], [4.021, 2.006, -11.588], [8.034, 6.02, -11.588], [4.021, 6.019, -11.587], [8.034, 2.006, -11.587], [6.028, 2.009, -10.014], [2.016, 2.008, -10.015], [6.029, 6.021, -10.015], [2.015, 6.023, -10.015], [2.014, 4.017, -8.545], [6.027, 8.03, -8.544], [2.014, 8.03, -8.543], [6.028, 4.017, -8.544], [4.02, 4.017, -7.114], [8.034, 4.017, -7.114], [4.02, 8.03, -7.114], [8.033, 8.031, -7.114], [4.014, 6.024, -5.685], [4.014, 2.01, -5.685], [0.001, 6.024, -5.685], [0.001, 2.01, -5.685], [6.02, 2.007, -4.257], [6.02, 6.02, -4.257], [2.007, 2.007, -4.257], [2.007, 6.02, -4.257], [6.02, 4.013, -2.838], [6.02, 8.027, -2.838], [2.007, 4.013, -2.838], [2.007, 8.027, -2.838], [0.0, 0.0, -1.419], [0.0, 4.013, -1.419], [4.013, 0.0, -1.419], [4.013, 4.013, -1.419], [0.0, 2.007, 0.0], [0.0, 6.02, 0.0], [4.013, 2.007, 0.0], [4.013, 6.02, 0.0], [2.007, 6.02, 1.419], [2.007, 2.007, 1.419], [6.02, 6.02, 1.419], [6.02, 2.007, 1.419], [2.007, 8.027, 2.838], [2.007, 4.013, 2.838], [6.02, 8.027, 2.838], [6.02, 4.013, 2.838], [4.013, 4.013, 4.257], [4.013, 0.0, 4.257], [8.027, 4.013, 4.257], [8.027, 0.0, 4.257], [3.954, 6.019, 5.691], [3.955, 2.006, 5.691], [8.089, 6.02, 5.689], [8.089, 2.006, 5.689], [6.032, 2.005, 7.005], [6.032, 6.015, 7.005], [2.003, 6.014, 7.223], [2.003, 2.0, 7.224], [5.76, 8.023, 8.373], [5.766, 4.009, 8.38], [1.99, 4.007, 8.673], [1.991, 8.02, 8.674], [6.393, 2.001, 9.709], [6.392, 6.02, 9.709], [-0.004, 8.023, 10.158], [-0.004, 4.01, 10.156], [4.028, 8.026, 10.157], [4.025, 4.014, 10.156], [4.107, 2.006, 11.734], [4.107, 6.019, 11.736], [2.094, 8.023, 11.817], [2.094, 4.01, 11.821], [0.157, 6.016, 11.854], [0.156, 2.004, 11.855], [6.12, 4.011, 11.87], [6.12, 8.024, 11.872], [4.108, 8.025, 13.693], [4.111, 4.01, 13.694], [2.137, 2.004, 13.757], [2.135, 6.021, 13.758], [0.123, 8.022, 13.728], [6.131, 2.007, 13.76], [6.134, 6.016, 13.76], [0.12, 4.011, 13.729], [6.134, 4.01, 15.69], [6.134, 8.023, 15.688], [2.132, 4.01, 15.698], [2.132, 8.024, 15.7], [0.119, 6.016, 15.695], [0.119, 2.003, 15.694], [4.136, 6.017, 15.69], [4.136, 2.003, 15.691], [6.137, 6.016, 17.649], [6.138, 2.001, 17.649], [2.126, 6.014, 17.65], [2.125, 2.003, 17.65], [4.134, 8.023, 17.652], [4.132, 4.011, 17.652], [0.115, 8.024, 17.649], [0.117, 4.009, 17.648], [4.135, 6.014, 19.61], [4.135, 2.001, 19.609], [0.12, 6.014, 19.608], [0.12, 2.0, 19.609], [6.141, 8.02, 19.608], [6.141, 4.007, 19.607], [2.127, 8.02, 19.606], [2.127, 4.007, 19.608]]}, "structure_relaxed_in_r2scan": {"lattice_angstrom": [[8.027, 0.0, 0.0], [0.0, 8.027, 0.0], [2.118, -2.016, 35.042]], "species": ["Nb", "Nb", "Nb", "Nb", "Pd", "Pd", "Pd", "Pd", "Pd", "Pd", "Pd", "Pd", "Pd", "Pd", "Pd", "Pd", "Ge", "Ge", "Ge", "Ge", "Ge", "Ge", "Ge", "Ge", "Ge", "Ge", "Ge", "Ge", "Ge", "Ge", "Ge", "Ge", "Ge", "Ge", "Ge", "Ge", "Ge", "Ge", "Ge", "Ge", "Ge", "Ge", "Ge", "Ge", "Ge", "Ge", "Ge", "Ge", "Ge", "Ge", "Ge", "Ge", "Ge", "Ge", "Ge", "Ge", "Ge", "Ge", "Ge", "Ge", "Ge", "Ge", "Ge", "Ge", "Ge", "Ge", "Ge", "Ge", "Ge", "Ge", "Ge", "Ge", "Pd", "Pd", "Ge", "Ge", "Ge", "Ge", "Pd", "Pd", "Pd", "Pd", "Pd", "Pd", "Pd", "Pd", "Pd", "Pd", "Nb", "Nb", "Pd", "Nb", "Nb", "Pd", "Pd", "Pd", "Pd", "Pd", "Pd", "Pd", "Pd", "Pd", "Pd", "Pd", "Pd", "Pd", "Nb", "Nb", "Nb", "Nb", "Pd", "Pd", "Pd", "Pd", "Pd", "Pd", "Pd", "Pd"], "cartesian_positions_angstrom": [[8.029, 8.029, -13.532], [4.016, 4.016, -13.533], [8.03, 4.016, -13.532], [4.016, 8.03, -13.533], [2.009, 2.01, -13.48], [6.023, 6.023, -13.48], [6.023, 2.009, -13.48], [2.009, 6.023, -13.48], [2.01, 8.029, -11.638], [6.023, 4.016, -11.638], [2.01, 4.016, -11.638], [6.023, 8.03, -11.638], [4.016, 2.01, -11.543], [8.029, 6.023, -11.542], [4.016, 6.023, -11.543], [8.029, 2.009, -11.542], [6.022, 2.009, -10.011], [2.01, 2.009, -10.012], [6.022, 6.023, -10.011], [2.009, 6.023, -10.012], [2.008, 4.016, -8.546], [6.021, 8.029, -8.545], [2.008, 8.029, -8.546], [6.021, 4.016, -8.545], [4.014, 4.015, -7.12], [8.028, 4.015, -7.12], [4.014, 8.028, -7.12], [8.028, 8.028, -7.12], [4.014, 6.021, -5.69], [4.014, 2.008, -5.69], [0.0, 6.021, -5.69], [0.0, 2.008, -5.69], [6.02, 2.007, -4.257], [6.02, 6.02, -4.257], [2.007, 2.007, -4.257], [2.007, 6.02, -4.257], [6.02, 4.013, -2.838], [6.02, 8.027, -2.838], [2.007, 4.013, -2.838], [2.007, 8.027, -2.838], [0.0, 0.0, -1.419], [0.0, 4.013, -1.419], [4.013, 0.0, -1.419], [4.013, 4.013, -1.419], [0.0, 2.007, 0.0], [0.0, 6.02, 0.0], [4.013, 2.007, 0.0], [4.013, 6.02, 0.0], [2.007, 6.02, 1.419], [2.007, 2.007, 1.419], [6.02, 6.02, 1.419], [6.02, 2.007, 1.419], [2.007, 8.027, 2.838], [2.007, 4.013, 2.838], [6.02, 8.027, 2.838], [6.02, 4.013, 2.838], [4.013, 4.013, 4.257], [4.013, 0.0, 4.257], [8.027, 4.013, 4.257], [8.027, 0.0, 4.257], [3.971, 6.02, 5.7], [3.97, 2.006, 5.7], [8.072, 6.02, 5.675], [8.073, 2.006, 5.675], [6.047, 2.003, 7.056], [6.047, 6.016, 7.056], [1.992, 6.016, 7.168], [1.992, 2.002, 7.168], [5.658, 8.022, 8.515], [5.658, 4.008, 8.515], [1.966, 4.009, 8.581], [1.966, 8.022, 8.581], [6.626, 2.001, 9.562], [6.626, 6.015, 9.562], [0.102, 8.021, 10.197], [0.102, 4.008, 10.197], [3.869, 8.021, 10.176], [3.869, 4.008, 10.176], [4.09, 2.0, 11.712], [4.09, 6.014, 11.712], [2.085, 8.02, 11.917], [2.085, 4.007, 11.918], [0.157, 6.014, 11.84], [0.157, 2.001, 11.84], [6.109, 4.008, 11.791], [6.109, 8.021, 11.791], [4.149, 8.02, 13.69], [4.149, 4.007, 13.69], [2.131, 2.0, 13.761], [2.131, 6.014, 13.762], [0.066, 8.02, 13.725], [6.126, 2.001, 13.741], [6.126, 6.014, 13.741], [0.066, 4.007, 13.725], [6.126, 4.006, 15.681], [6.126, 8.02, 15.681], [2.126, 4.007, 15.668], [2.126, 8.02, 15.668], [0.11, 6.013, 15.672], [0.11, 2.0, 15.672], [4.138, 6.013, 15.672], [4.138, 2.0, 15.672], [6.136, 6.013, 17.642], [6.136, 2.0, 17.642], [2.123, 6.013, 17.633], [2.123, 2.0, 17.633], [4.124, 8.02, 17.631], [4.124, 4.007, 17.631], [0.115, 8.02, 17.627], [0.115, 4.006, 17.627], [4.126, 6.013, 19.599], [4.126, 2.0, 19.598], [0.116, 6.013, 19.598], [0.116, 2.0, 19.598], [6.135, 8.02, 19.604], [6.135, 4.007, 19.604], [2.121, 8.02, 19.603], [2.121, 4.007, 19.603]]}}, {"contact_face": "(001)", "contact_strains_percent": [2.9, 2.9], "area_angstrom2": 80.5, "formula": "Ge88Nb15Pd61", "electron_barrier_eV": 0.7, "hole_barrier_eV": -0.05, "interface_energy_J_per_m2": 0.21, "k_mesh": [4, 4, 1], "largest_force_eV_per_angstrom": 0.076, "relaxation_settled": true, "thickest_mixed_layer_angstrom": 2.7, "contact_atoms": 76, "contact_atoms_over_3.6_angstrom_from_the_semiconductors": 36, "structure_from_the_learned_potential": {"lattice_angstrom": [[4.013, 8.027, 0.0], [-8.027, 4.013, 0.0], [-4.15, 1.068, 39.117]], "species": ["Nb", "Nb", "Pd", "Pd", "Nb", "Pd", "Nb", "Nb", "Pd", "Pd", "Ge", "Ge", "Ge", "Ge", "Pd", "Pd", "Pd", "Pd", "Pd", "Pd", "Pd", "Ge", "Pd", "Pd", "Pd", "Ge", "Pd", "Ge", "Pd", "Ge", "Ge", "Ge", "Ge", "Ge", "Ge", "Ge", "Ge", "Ge", "Ge", "Ge", "Ge", "Ge", "Ge", "Ge", "Ge", "Ge", "Ge", "Ge", "Ge", "Ge", "Ge", "Ge", "Ge", "Ge", "Ge", "Ge", "Ge", "Ge", "Ge", "Ge", "Ge", "Ge", "Ge", "Ge", "Ge", "Ge", "Ge", "Ge", "Ge", "Ge", "Ge", "Ge", "Ge", "Ge", "Ge", "Ge", "Ge", "Ge", "Ge", "Ge", "Ge", "Ge", "Ge", "Ge", "Ge", "Ge", "Ge", "Ge", "Ge", "Ge", "Ge", "Ge", "Ge", "Ge", "Ge", "Ge", "Ge", "Ge", "Ge", "Ge", "Ge", "Ge", "Ge", "Ge", "Pd", "Pd", "Pd", "Pd", "Ge", "Ge", "Ge", "Ge", "Ge", "Ge", "Pd", "Pd", "Pd", "Pd", "Pd", "Pd", "Pd", "Pd", "Pd", "Pd", "Pd", "Pd", "Pd", "Pd", "Pd", "Nb", "Nb", "Nb", "Nb", "Nb", "Pd", "Pd", "Pd", "Pd", "Pd", "Pd", "Pd", "Pd", "Pd", "Pd", "Pd", "Pd", "Pd", "Pd", "Pd", "Nb", "Nb", "Nb", "Nb", "Nb", "Pd", "Pd", "Pd", "Pd", "Pd", "Pd", "Pd", "Pd", "Pd", "Pd"], "cartesian_positions_angstrom": [[0.114, 5.54, -14.684], [-5.406, 6.253, -14.677], [0.508, 8.289, -14.588], [2.998, 5.164, -14.674], [3.375, 7.873, -14.682], [-5.744, 3.459, -14.606], [-2.291, 8.804, -14.634], [-2.993, 3.223, -14.553], [-2.608, 5.941, -14.44], [-0.196, 2.575, -14.231], [1.462, 4.059, -12.922], [-2.062, 1.363, -12.778], [-1.054, 7.212, -12.729], [-6.824, 4.839, -12.692], [-3.389, 10.388, -12.736], [-4.077, 7.558, -12.7], [1.823, 6.708, -12.702], [-4.287, 4.677, -12.571], [-0.556, 9.902, -12.574], [-1.374, 4.423, -12.435], [3.439, 8.346, -10.941], [-3.514, 6.128, -10.77], [-2.428, 8.573, -10.754], [-2.65, 2.215, -10.302], [1.014, 4.891, -10.588], [-4.658, 9.748, -10.706], [-5.999, 6.066, -10.393], [-0.351, 2.856, -10.716], [0.228, 7.593, -10.584], [-1.078, 10.508, -10.2], [-1.343, 5.837, -9.633], [1.931, 8.292, -8.775], [-5.98, 4.266, -8.702], [-6.034, 7.773, -8.576], [-2.041, 3.763, -8.418], [-1.936, 8.016, -8.421], [3.986, 8.039, -7.29], [0.088, 8.089, -7.08], [-4.077, 4.1, -7.085], [-4.028, 8.02, -7.129], [0.027, 3.889, -7.06], [-0.004, 10.097, -5.668], [-4.013, 6.065, -5.65], [-4.027, 10.066, -5.753], [0.006, 1.908, -5.664], [0.017, 5.997, -5.713], [2.007, 6.02, -4.257], [-2.007, 2.007, -4.257], [-2.007, 6.02, -4.257], [-2.007, 10.033, -4.257], [-6.02, 6.02, -4.257], [2.007, 8.027, -2.838], [-2.007, 4.013, -2.838], [-2.007, 8.027, -2.838], [-6.02, 4.013, -2.838], [-6.02, 8.027, -2.838], [-4.013, 8.027, -1.419], [0.0, 0.0, -1.419], [0.0, 4.013, -1.419], [0.0, 8.027, -1.419], [-4.013, 4.013, -1.419], [-4.013, 10.033, 0.0], [0.0, 2.007, 0.0], [0.0, 6.02, 0.0], [0.0, 10.033, 0.0], [-4.013, 6.02, 0.0], [-2.007, 6.02, 1.419], [-2.007, 10.033, 1.419], [-6.02, 6.02, 1.419], [2.007, 6.02, 1.419], [-2.007, 2.007, 1.419], [-2.007, 8.027, 2.838], [-6.02, 4.013, 2.838], [-6.02, 8.027, 2.838], [2.007, 8.027, 2.838], [-2.007, 4.013, 2.838], [0.0, 4.013, 4.257], [0.0, 8.027, 4.257], [-4.013, 4.013, 4.257], [-4.013, 8.027, 4.257], [0.0, 0.0, 4.257], [0.012, 6.023, 5.687], [-0.04, 10.026, 5.696], [-4.005, 6.024, 5.676], [-4.01, 10.035, 5.687], [-0.004, 2.003, 5.681], [-2.03, 2.042, 7.084], [-6.01, 5.946, 7.097], [-1.999, 6.084, 7.106], [2.021, 5.999, 7.12], [-2.042, 10.028, 7.168], [-5.961, 7.94, 8.497], [-2.112, 4.075, 8.485], [2.043, 8.062, 8.501], [-5.936, 3.991, 8.625], [-2.054, 8.036, 8.634], [-0.049, 3.987, 9.746], [0.051, 8.273, 9.952], [-7.98, 4.098, 9.977], [-4.075, 7.65, 10.085], [-3.964, 4.032, 10.177], [-4.522, 9.914, 11.0], [0.134, 6.054, 11.006], [-0.645, 2.175, 11.336], [-3.242, 2.007, 11.617], [-4.624, 5.897, 11.797], [-7.295, 4.274, 12.52], [1.764, 5.827, 12.743], [-1.037, 8.85, 12.806], [1.356, 2.984, 12.996], [2.094, 8.403, 13.118], [-4.441, 3.814, 13.096], [-1.167, 6.067, 13.126], [-3.583, 9.543, 13.244], [-3.176, 2.137, 14.612], [-1.957, 10.648, 14.754], [-5.573, 5.422, 14.73], [-2.781, 4.948, 14.688], [-2.385, 7.749, 14.739], [0.059, 4.54, 14.741], [-5.141, 8.171, 14.77], [0.4, 7.37, 14.772], [-0.357, 1.789, 14.746], [3.272, 7.022, 14.893], [-4.336, 3.778, 16.632], [1.258, 2.982, 16.672], [-1.19, 6.148, 16.653], [-3.538, 9.37, 16.68], [2.001, 8.644, 16.669], [-1.571, 3.372, 16.681], [-3.968, 6.561, 16.724], [1.64, 5.75, 16.721], [-0.751, 9.0, 16.711], [-7.178, 4.254, 16.736], [-3.173, 2.18, 18.649], [-5.562, 5.383, 18.645], [0.032, 4.576, 18.642], [-2.358, 7.78, 18.643], [3.251, 6.999, 18.619], [-2.766, 4.97, 18.652], [-5.166, 8.198, 18.648], [0.433, 7.386, 18.637], [-1.955, 10.612, 18.622], [-0.364, 1.784, 18.646], [-1.563, 3.373, 20.619], [-3.976, 6.583, 20.606], [1.646, 5.791, 20.59], [-0.773, 9.009, 20.597], [-7.173, 4.177, 20.587], [1.255, 2.978, 20.593], [-1.176, 6.163, 20.616], [-3.562, 9.42, 20.602], [2.059, 8.602, 20.595], [-4.377, 3.768, 20.613], [-0.316, 1.768, 22.554], [-2.809, 4.954, 22.579], [-5.21, 8.193, 22.536], [0.464, 7.405, 22.511], [-1.95, 10.632, 22.603], [0.048, 4.566, 22.566], [-2.385, 7.811, 22.532], [3.282, 6.987, 22.545], [-3.174, 2.171, 22.568], [-5.573, 5.364, 22.595]]}, "structure_relaxed_in_r2scan": {"lattice_angstrom": [[4.013, 8.027, 0.0], [-8.027, 4.013, 0.0], [-4.148, 1.122, 39.034]], "species": ["Nb", "Nb", "Pd", "Pd", "Nb", "Pd", "Nb", "Nb", "Pd", "Pd", "Ge", "Ge", "Ge", "Ge", "Pd", "Pd", "Pd", "Pd", "Pd", "Pd", "Pd", "Ge", "Pd", "Pd", "Pd", "Ge", "Pd", "Ge", "Pd", "Ge", "Ge", "Ge", "Ge", "Ge", "Ge", "Ge", "Ge", "Ge", "Ge", "Ge", "Ge", "Ge", "Ge", "Ge", "Ge", "Ge", "Ge", "Ge", "Ge", "Ge", "Ge", "Ge", "Ge", "Ge", "Ge", "Ge", "Ge", "Ge", "Ge", "Ge", "Ge", "Ge", "Ge", "Ge", "Ge", "Ge", "Ge", "Ge", "Ge", "Ge", "Ge", "Ge", "Ge", "Ge", "Ge", "Ge", "Ge", "Ge", "Ge", "Ge", "Ge", "Ge", "Ge", "Ge", "Ge", "Ge", "Ge", "Ge", "Ge", "Ge", "Ge", "Ge", "Ge", "Ge", "Ge", "Ge", "Ge", "Ge", "Ge", "Ge", "Ge", "Ge", "Ge", "Ge", "Pd", "Pd", "Pd", "Pd", "Ge", "Ge", "Ge", "Ge", "Ge", "Ge", "Pd", "Pd", "Pd", "Pd", "Pd", "Pd", "Pd", "Pd", "Pd", "Pd", "Pd", "Pd", "Pd", "Pd", "Pd", "Nb", "Nb", "Nb", "Nb", "Nb", "Pd", "Pd", "Pd", "Pd", "Pd", "Pd", "Pd", "Pd", "Pd", "Pd", "Pd", "Pd", "Pd", "Pd", "Pd", "Nb", "Nb", "Nb", "Nb", "Nb", "Pd", "Pd", "Pd", "Pd", "Pd", "Pd", "Pd", "Pd", "Pd", "Pd"], "cartesian_positions_angstrom": [[0.121, 5.484, -14.694], [-5.396, 6.194, -14.686], [0.534, 8.304, -14.551], [2.996, 5.055, -14.656], [3.385, 7.825, -14.661], [-5.758, 3.418, -14.56], [-2.297, 8.725, -14.565], [-3.017, 3.196, -14.55], [-2.562, 5.958, -14.434], [-0.134, 2.463, -14.264], [1.448, 3.994, -12.906], [-2.087, 1.395, -12.746], [-0.914, 7.153, -12.731], [-6.83, 4.729, -12.609], [-3.406, 10.312, -12.702], [-4.12, 7.504, -12.649], [1.795, 6.603, -12.786], [-4.286, 4.685, -12.624], [-0.543, 9.95, -12.472], [-1.4, 4.35, -12.528], [3.289, 8.219, -10.972], [-3.486, 5.991, -10.761], [-2.389, 8.434, -10.753], [-2.657, 2.196, -10.215], [0.958, 4.886, -10.612], [-4.637, 9.64, -10.679], [-6.01, 6.066, -10.431], [-0.39, 2.809, -10.766], [0.362, 7.635, -10.641], [-1.109, 10.366, -10.02], [-1.27, 5.961, -9.598], [1.946, 8.295, -8.711], [-5.978, 4.272, -8.688], [-6.024, 7.802, -8.61], [-2.083, 3.849, -8.438], [-1.94, 8.058, -8.354], [4.009, 8.063, -7.251], [0.104, 8.107, -7.037], [-4.092, 4.111, -7.064], [-4.047, 8.057, -7.111], [0.019, 3.934, -7.091], [-0.001, 10.111, -5.649], [-4.019, 6.079, -5.648], [-4.03, 10.088, -5.727], [0.0, 1.954, -5.669], [0.016, 6.007, -5.701], [2.007, 6.02, -4.257], [-2.007, 2.007, -4.257], [-2.007, 6.02, -4.257], [-2.007, 10.033, -4.257], [-6.02, 6.02, -4.257], [2.007, 8.027, -2.838], [-2.007, 4.013, -2.838], [-2.007, 8.027, -2.838], [-6.02, 4.013, -2.838], [-6.02, 8.027, -2.838], [-4.013, 8.027, -1.419], [0.0, 0.0, -1.419], [0.0, 4.013, -1.419], [0.0, 8.027, -1.419], [-4.013, 4.013, -1.419], [-4.013, 10.033, 0.0], [0.0, 2.007, 0.0], [0.0, 6.02, 0.0], [0.0, 10.033, 0.0], [-4.013, 6.02, 0.0], [-2.007, 6.02, 1.419], [-2.007, 10.033, 1.419], [-6.02, 6.02, 1.419], [2.007, 6.02, 1.419], [-2.007, 2.007, 1.419], [-2.007, 8.027, 2.838], [-6.02, 4.013, 2.838], [-6.02, 8.027, 2.838], [2.007, 8.027, 2.838], [-2.007, 4.013, 2.838], [0.0, 4.013, 4.257], [0.0, 8.027, 4.257], [-4.013, 4.013, 4.257], [-4.013, 8.027, 4.257], [0.0, 0.0, 4.257], [0.012, 6.023, 5.689], [-0.036, 10.019, 5.69], [-4.001, 6.026, 5.679], [-4.013, 10.041, 5.684], [-0.005, 2.002, 5.68], [-2.034, 2.036, 7.082], [-6.01, 5.95, 7.089], [-1.99, 6.078, 7.11], [2.017, 6.007, 7.124], [-2.042, 10.025, 7.15], [-5.964, 7.948, 8.485], [-2.13, 4.06, 8.484], [2.039, 8.068, 8.521], [-5.926, 3.987, 8.611], [-2.068, 8.042, 8.622], [-0.062, 3.963, 9.728], [0.033, 8.239, 9.959], [-7.96, 4.063, 9.984], [-4.075, 7.653, 10.075], [-3.971, 4.005, 10.168], [-4.542, 9.894, 10.988], [0.116, 6.026, 10.998], [-0.616, 2.158, 11.37], [-3.248, 1.993, 11.637], [-4.63, 5.865, 11.748], [-7.231, 4.294, 12.502], [1.763, 5.805, 12.718], [-1.128, 8.78, 12.679], [1.374, 3.052, 12.957], [2.078, 8.4, 13.12], [-4.404, 3.804, 13.094], [-1.15, 6.063, 13.152], [-3.572, 9.558, 13.256], [-3.161, 2.167, 14.634], [-1.935, 10.668, 14.732], [-5.565, 5.439, 14.681], [-2.763, 4.963, 14.679], [-2.359, 7.766, 14.75], [0.078, 4.541, 14.737], [-5.14, 8.197, 14.763], [0.416, 7.376, 14.776], [-0.349, 1.796, 14.713], [3.271, 7.043, 14.856], [-4.336, 3.795, 16.616], [1.265, 2.969, 16.641], [-1.185, 6.152, 16.646], [-3.525, 9.392, 16.649], [2.009, 8.649, 16.646], [-1.57, 3.364, 16.64], [-3.966, 6.578, 16.672], [1.644, 5.77, 16.684], [-0.75, 9.011, 16.689], [-7.163, 4.242, 16.687], [-3.173, 2.186, 18.609], [-5.554, 5.39, 18.607], [0.042, 4.576, 18.6], [-2.36, 7.79, 18.604], [3.256, 7.007, 18.573], [-2.765, 4.979, 18.616], [-5.157, 8.202, 18.595], [0.434, 7.389, 18.595], [-1.954, 10.62, 18.589], [-0.358, 1.786, 18.596], [-1.554, 3.373, 20.56], [-3.969, 6.596, 20.562], [1.656, 5.797, 20.538], [-0.767, 9.008, 20.552], [-7.18, 4.179, 20.537], [1.271, 2.986, 20.541], [-1.171, 6.177, 20.564], [-3.564, 9.431, 20.565], [2.056, 8.598, 20.544], [-4.376, 3.776, 20.57], [-0.312, 1.777, 22.494], [-2.802, 4.946, 22.504], [-5.193, 8.218, 22.486], [0.462, 7.393, 22.48], [-1.941, 10.646, 22.531], [0.062, 4.564, 22.498], [-2.377, 7.819, 22.481], [3.263, 7.001, 22.487], [-3.163, 2.156, 22.492], [-5.581, 5.376, 22.51]]}}, {"contact_face": "(110)", "contact_strains_percent": [0.0, -3.0], "area_angstrom2": 64.4, "formula": "Ge59Nb12Pd44", "electron_barrier_eV": 0.73, "hole_barrier_eV": -0.08, "interface_energy_J_per_m2": 0.39, "rough_electron_barriers_at_the_semiconductors_upper_and_lower_faces_from_the_field_in_its_middle_eV": [0.64, 0.82], "depth_of_the_deepest_atom_whose_bonding_differs_from_the_bulks_angstrom": 4.2, "k_mesh": [4, 4, 1], "largest_force_eV_per_angstrom": 0.102, "relaxation_settled": true, "thickest_mixed_layer_angstrom": 2.6, "contact_atoms": 56, "contact_atoms_over_3.6_angstrom_from_the_semiconductors": 26, "structure_from_the_learned_potential": {"lattice_angstrom": [[-8.027, 0.0, 0.0], [-4.013, -8.027, 0.0], [1.882, -0.285, 33.461]], "species": ["Pd", "Pd", "Pd", "Pd", "Pd", "Pd", "Nb", "Nb", "Nb", "Pd", "Pd", "Pd", "Ge", "Ge", "Pd", "Pd", "Pd", "Pd", "Pd", "Pd", "Ge", "Ge", "Ge", "Ge", "Ge", "Ge", "Ge", "Ge", "Ge", "Ge", "Ge", "Ge", "Ge", "Ge", "Ge", "Ge", "Ge", "Ge", "Ge", "Ge", "Ge", "Ge", "Ge", "Ge", "Ge", "Ge", "Ge", "Ge", "Ge", "Ge", "Ge", "Ge", "Ge", "Ge", "Ge", "Ge", "Ge", "Ge", "Ge", "Ge", "Ge", "Ge", "Ge", "Ge", "Ge", "Ge", "Ge", "Ge", "Ge", "Ge", "Ge", "Ge", "Ge", "Pd", "Ge", "Pd", "Pd", "Pd", "Ge", "Pd", "Pd", "Pd", "Pd", "Ge", "Ge", "Pd", "Pd", "Pd", "Nb", "Nb", "Nb", "Pd", "Pd", "Pd", "Pd", "Pd", "Pd", "Nb", "Nb", "Nb", "Pd", "Pd", "Pd", "Pd", "Pd", "Pd", "Pd", "Pd", "Pd", "Nb", "Nb", "Nb", "Pd", "Pd", "Pd"], "cartesian_positions_angstrom": [[-8.004, -1.974, -14.091], [-3.993, -1.973, -14.087], [-8.027, -7.32, -14.025], [-8.021, -4.653, -14.029], [-3.97, -7.32, -14.03], [-3.974, -4.653, -14.032], [-1.984, -0.539, -12.826], [-5.998, -3.409, -12.828], [-10.01, -5.985, -12.655], [-1.986, -3.296, -12.576], [-6.0, -0.658, -12.562], [-5.994, -5.987, -12.549], [-8.016, -1.964, -11.498], [-3.989, -1.965, -11.493], [-4.031, -7.398, -11.131], [-4.034, -4.557, -11.126], [-7.958, -7.399, -11.135], [-7.958, -4.56, -11.131], [-6.007, -2.201, -10.113], [-1.99, -1.828, -10.088], [-5.998, -5.995, -9.97], [-10.013, -6.015, -9.949], [-6.017, -0.163, -8.646], [-2.006, -3.859, -8.629], [-2.005, -0.021, -8.503], [-6.018, -3.964, -8.486], [-4.053, 0.004, -7.124], [-8.066, -4.014, -7.113], [-11.995, -8.021, -7.125], [-3.97, -4.015, -7.112], [-4.005, -6.021, -5.688], [-8.034, -6.02, -5.689], [-8.027, -2.001, -5.694], [-4.011, -2.003, -5.693], [-6.02, -2.007, -4.257], [-2.007, -2.007, -4.257], [-6.02, -6.02, -4.257], [-10.033, -6.02, -4.257], [-6.02, 0.0, -2.838], [-2.007, 0.0, -2.838], [-6.02, -4.013, -2.838], [-10.033, -4.013, -2.838], [-4.013, -4.013, -1.419], [-8.027, -4.013, -1.419], [0.0, 0.0, -1.419], [-4.013, 0.0, -1.419], [-4.013, -2.007, 0.0], [-8.027, -2.007, 0.0], [-4.013, -6.02, 0.0], [-8.027, -6.02, 0.0], [-10.033, -6.02, 1.419], [-6.02, -6.02, 1.419], [-6.02, -2.007, 1.419], [-2.007, -2.007, 1.419], [-10.033, -4.013, 2.838], [-6.02, -4.013, 2.838], [-6.02, 0.0, 2.838], [-2.007, 0.0, 2.838], [-8.027, -8.027, 4.257], [-4.013, -8.027, 4.257], [-4.013, -4.013, 4.257], [-8.027, -4.013, 4.257], [-8.007, -5.989, 5.69], [-4.017, -6.044, 5.673], [-3.987, -2.002, 5.645], [-8.02, -2.021, 5.739], [-5.933, -2.082, 7.129], [-6.006, -5.864, 7.17], [-10.035, -5.928, 7.112], [-2.062, -2.124, 7.199], [-6.137, -8.004, 8.491], [-9.786, -7.976, 8.468], [-2.992, -4.107, 8.592], [-5.628, -3.954, 8.658], [-8.073, -3.511, 9.369], [-7.85, -6.118, 9.378], [-3.991, -1.23, 9.729], [-4.194, -6.029, 9.839], [-7.941, -0.656, 9.734], [-9.93, -4.704, 10.81], [-10.047, -7.548, 10.969], [-6.268, -2.372, 10.953], [-6.099, -7.678, 11.023], [-6.137, -4.975, 11.086], [-2.22, -2.273, 11.245], [-4.151, -3.637, 12.24], [-8.076, -6.217, 12.317], [-8.15, -0.964, 12.35], [-4.049, -6.319, 12.498], [-4.2, -0.858, 12.504], [-8.114, -3.589, 12.554], [-10.145, -4.932, 13.76], [-6.095, -4.934, 13.797], [-10.134, -7.599, 13.793], [-6.12, -7.611, 13.812], [-2.143, -2.262, 13.81], [-6.11, -2.254, 13.802], [-4.115, -3.602, 15.129], [-8.13, -0.919, 15.169], [-8.125, -6.276, 15.161], [-8.132, -3.597, 15.226], [-4.114, -0.917, 15.228], [-4.117, -6.275, 15.232], [-6.122, -2.26, 16.591], [-6.124, -7.608, 16.617], [-10.135, -4.936, 16.595], [-6.123, -4.936, 16.606], [-2.11, -2.26, 16.594], [-10.136, -7.609, 16.607], [-4.113, -6.271, 18.042], [-8.129, -3.617, 18.044], [-4.116, -0.904, 18.042], [-8.131, -6.27, 17.988], [-4.114, -3.599, 17.96], [-8.129, -0.921, 17.97]]}, "structure_relaxed_in_r2scan": {"lattice_angstrom": [[-8.027, 0.0, 0.0], [-4.013, -8.027, 0.0], [1.89, -0.295, 33.48]], "species": ["Pd", "Pd", "Pd", "Pd", "Pd", "Pd", "Nb", "Nb", "Nb", "Pd", "Pd", "Pd", "Ge", "Ge", "Pd", "Pd", "Pd", "Pd", "Pd", "Pd", "Ge", "Ge", "Ge", "Ge", "Ge", "Ge", "Ge", "Ge", "Ge", "Ge", "Ge", "Ge", "Ge", "Ge", "Ge", "Ge", "Ge", "Ge", "Ge", "Ge", "Ge", "Ge", "Ge", "Ge", "Ge", "Ge", "Ge", "Ge", "Ge", "Ge", "Ge", "Ge", "Ge", "Ge", "Ge", "Ge", "Ge", "Ge", "Ge", "Ge", "Ge", "Ge", "Ge", "Ge", "Ge", "Ge", "Ge", "Ge", "Ge", "Ge", "Ge", "Ge", "Ge", "Pd", "Ge", "Pd", "Pd", "Pd", "Ge", "Pd", "Pd", "Pd", "Pd", "Ge", "Ge", "Pd", "Pd", "Pd", "Nb", "Nb", "Nb", "Pd", "Pd", "Pd", "Pd", "Pd", "Pd", "Nb", "Nb", "Nb", "Pd", "Pd", "Pd", "Pd", "Pd", "Pd", "Pd", "Pd", "Pd", "Nb", "Nb", "Nb", "Pd", "Pd", "Pd"], "cartesian_positions_angstrom": [[-8.005, -1.96, -14.097], [-3.99, -1.96, -14.094], [-8.037, -7.302, -14.076], [-8.026, -4.636, -14.074], [-3.961, -7.308, -14.07], [-3.965, -4.64, -14.081], [-1.991, -0.528, -12.772], [-5.993, -3.383, -12.794], [-10.01, -5.964, -12.599], [-1.986, -3.301, -12.618], [-5.998, -0.63, -12.599], [-5.987, -5.964, -12.651], [-8.019, -1.934, -11.501], [-3.989, -1.931, -11.482], [-4.04, -7.338, -11.174], [-4.063, -4.551, -11.167], [-7.949, -7.327, -11.201], [-7.923, -4.549, -11.16], [-6.013, -2.264, -10.145], [-1.987, -1.836, -10.097], [-5.999, -6.019, -10.006], [-10.01, -6.038, -9.939], [-6.025, -0.208, -8.638], [-2.002, -3.862, -8.618], [-2.004, -0.047, -8.467], [-6.02, -3.988, -8.461], [-4.069, -0.01, -7.117], [-8.074, -4.025, -7.098], [-11.985, -8.034, -7.108], [-3.959, -4.022, -7.105], [-4.008, -6.026, -5.684], [-8.033, -6.034, -5.685], [-8.028, -2.011, -5.676], [-4.013, -2.011, -5.679], [-6.02, -2.007, -4.257], [-2.007, -2.007, -4.257], [-6.02, -6.02, -4.257], [-10.033, -6.02, -4.257], [-6.02, 0.0, -2.838], [-2.007, 0.0, -2.838], [-6.02, -4.013, -2.838], [-10.033, -4.013, -2.838], [-4.013, -4.013, -1.419], [-8.027, -4.013, -1.419], [0.0, 0.0, -1.419], [-4.013, 0.0, -1.419], [-4.013, -2.007, 0.0], [-8.027, -2.007, 0.0], [-4.013, -6.02, 0.0], [-8.027, -6.02, 0.0], [-10.033, -6.02, 1.419], [-6.02, -6.02, 1.419], [-6.02, -2.007, 1.419], [-2.007, -2.007, 1.419], [-10.033, -4.013, 2.838], [-6.02, -4.013, 2.838], [-6.02, 0.0, 2.838], [-2.007, 0.0, 2.838], [-8.027, -8.027, 4.257], [-4.013, -8.027, 4.257], [-4.013, -4.013, 4.257], [-8.027, -4.013, 4.257], [-8.002, -5.985, 5.685], [-4.027, -6.043, 5.664], [-3.999, -1.999, 5.64], [-8.033, -2.024, 5.74], [-5.95, -2.079, 7.122], [-6.0, -5.831, 7.18], [-10.035, -5.937, 7.091], [-2.08, -2.101, 7.202], [-6.141, -7.953, 8.526], [-9.831, -7.976, 8.493], [-2.989, -4.129, 8.556], [-5.609, -3.928, 8.692], [-8.054, -3.497, 9.449], [-7.886, -6.185, 9.37], [-4.023, -1.179, 9.76], [-4.196, -6.105, 9.779], [-7.945, -0.764, 9.749], [-9.967, -4.694, 10.803], [-10.074, -7.572, 10.995], [-6.2, -2.422, 11.04], [-6.09, -7.703, 11.07], [-6.143, -5.017, 11.064], [-2.218, -2.266, 11.247], [-4.116, -3.629, 12.342], [-8.102, -6.217, 12.319], [-8.111, -0.965, 12.406], [-4.044, -6.311, 12.467], [-4.213, -0.854, 12.47], [-8.111, -3.59, 12.532], [-10.128, -4.932, 13.776], [-6.099, -4.933, 13.782], [-10.127, -7.595, 13.815], [-6.117, -7.604, 13.828], [-2.125, -2.254, 13.813], [-6.1, -2.251, 13.858], [-4.106, -3.591, 15.174], [-8.123, -0.916, 15.219], [-8.12, -6.268, 15.186], [-8.125, -3.595, 15.232], [-4.105, -0.914, 15.248], [-4.109, -6.268, 15.221], [-6.115, -2.254, 16.614], [-6.118, -7.602, 16.614], [-10.128, -4.935, 16.593], [-6.113, -4.933, 16.597], [-2.104, -2.255, 16.606], [-10.128, -7.602, 16.617], [-4.107, -6.269, 18.031], [-8.119, -3.597, 18.028], [-4.107, -0.915, 18.041], [-8.124, -6.264, 17.97], [-4.107, -3.594, 17.953], [-8.125, -0.915, 17.973]]}}], "notes_on_the_results": {"notes": ["at hole barriers under 0.02 eV the Fermi level is inside r²SCAN's own valence band, whose holes may hold the barrier up", "in 3 of its 4 cells the two crystals have mixed, so the interface isn't abrupt: the barrier there is that of the mixed layer found, and not of the contact's own crystal and face, and the interface energy includes the heat of that reaction, as far as this thin cell and short search let it go", "the search could add or remove atoms at the chemical potentials given, as if from a reservoir, and the interface energy includes what that gained; had the two crystals been their only source, with pure elements left over, the same cells would give 0.62 J/m², or less if those elements reacted in turn"]}, "run_times": ["structure search with the learned potential PET-MAD, 4 runs (115 to 164 atoms): 716 to 909 s each on 16 vCPUs (AMD EPYC).", "r²SCAN relaxation in our DFT code, 4 runs (115 to 164 atoms): 107 to 513 s each on 16 vCPUs (AMD EPYC).", "r²SCAN single point in our DFT code (116 atoms): 528 s on 16 vCPUs (AMD EPYC).", "r²SCAN single point in our DFT code, 2 runs (115 to 118 atoms): 176 to 265 s each on 16 vCPUs (AMD EPYC).", "r²SCAN single point in our DFT code (164 atoms): 254 s on 60 vCPUs (AMD EPYC)."]}